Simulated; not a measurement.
{"formula": "Ba2Si5N8", "space_group": "Pmn2_1", "property": "refractive index and optical absorption", "method": {"name": "r²SCAN by independent particles, moved to HSE06's gap, without excitons, local fields, phonons or spin–orbit coupling", "program": "dft", "known_error": "In our tests on 54 crystals with direct gaps over 1.2 eV, it missed the refractive index measured below the gap by 3% on average, while Abbe numbers were about a quarter too high, and absorption near the edge was often only half the measured."}, "notes": ["The remaining notes are on the crystal's structure and ground state.", "The gap in r²SCAN is typically 20 to 30% too narrow, by our tests."], "values": {"refractive_index_at_long_wavelengths": 2.09, "electronic_permittivity": 4.37, "refractive_index_at_589_nm": 2.14, "refractive_index_at_589_nm_by_polarisation": {"along a": 2.13, "along b": 2.15, "along c": 2.13}, "birefringence_at_long_wavelengths": 0.015, "birefringence_at_589_nm": 0.017, "abbe_number": 35, "onset_of_direct_absorption_at_1_per_μm_eV": 4.49, "onset_above_band_gap_eV": 0.37, "onset_of_direct_absorption_at_10_per_μm_eV": 5.2, "direct_absorption_at_589_nm_per_μm": 0, "efficiency_of_an_ideal_solar_cell_0.5_μm_thick_by_direct_absorption_percent": 0.0}, "structure": {"cell": {"a": 5.783, "b": 6.968, "c": 9.387}, "sites": [["Ba", "2a", 0, 0.1201, 0], ["Ba", "2a", 0, 0.1443, 0.3676], ["Si", "2a", 0, 0.5804, 0.9073], ["Si", "2a", 0, 0.6002, 0.4713], ["Si", "2a", 0, 0.9476, 0.6903], ["Si", "4b", 0.2493, 0.6639, 0.1887], ["N", "2a", 0, 0.4236, 0.6032], ["N", "2a", 0, 0.5817, 0.0974], ["N", "2a", 0, 0.8013, 0.8385], ["N", "2a", 0, 0.8243, 0.5327], ["N", "4b", 0.2383, 0.0947, 0.6982], ["N", "4b", 0.2469, 0.5541, 0.3611]], "relaxed_in": "r²SCAN", "starting_structure": "a calculated one from the Materials Project"}, "measured": ["The measured optical gap is 4.43 eV, at an unstated temperature, by diffuse reflection, on a powder, taken here to be of the form with space group Pmn2_1 (Van den Eeckhout et al., Materials, 2011).", "A measured optical gap includes the effect of vibrations, which usually narrow it, by as much as 1 eV in the widest gaps. The exciton's binding lowers it too, and only some calculations include that. It can lie above a calculated one where the gap is indirect or forbidden, or where it is read from a Tauc plot, which depends on the kind of transition that is assumed."], "ground_state": {"method": "r²SCAN", "program": "dft", "energy_above_hull_meV_per_atom": 0, "magnetic_order": "none"}, "notes_on_the_results": {"notes": ["Every transition is moved up by 0.79 eV, which makes the least direct gap 4.13 eV, as in HSE06. That is also its band gap.", "The transition across r²SCAN's least direct gap, at Γ, is weak: its Kane energy 2|p|²/m is 0.03 eV, as a mean over polarisations (0.00 along a, 0.00 along b and 0.10 along c). The first transition at that point whose mean Kane energy is 1 eV or more lies 1.53 eV higher.", "Direct absorption that is under 1 per μm, but can still matter in a thick piece, begins at the least direct gap of 4.13 eV.", "Some polarisation reaches 1 per μm at 4.48 eV, and at 4.56 eV all of them do, a spread of 0.08 eV. By axis, it is first reached at 4.48 eV along a, 4.54 eV along b and 4.56 eV along c.", "Up to 11 eV, the mean ε₂, smoothed, has a peak of 5.5 at 8.7 eV.", "The onsets share the error of HSE06's gap. In our tests on crystals other than halides to which it gave 4 to 6 eV, HSE06 missed 14 measured band gaps by 0.4 eV on average, nearly always too narrow, and 28 edges of absorption by as much, either way."]}, "run_times": {"this_property": ["HSE06 single point with band energies (30 atoms, 18 k-points, bands at 2 k-points): 76 s on 16 vCPUs (AMD EPYC).", "r²SCAN single point with independent-particle optics, 2 runs (30 atoms, 54 k-points): 40 s (1 k-point for the optics, 66 empty bands) and 14 min (104 empty bands) on 4 vCPUs (AMD EPYC).", "Together these used 79 vCPU-minutes."]}}